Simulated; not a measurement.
{"formula": "CaSe", "space_group": "Fm-3m", "property": "point defect", "of": {"defect": "interstitial Li"}, "method": {"name": "HSE06 supercell at one k-point, with the atoms held where r²SCAN+rVV10 left them after a search in PBEsol, and corrected for its size", "program": "VASP 6.6.1, with our DFT code for the band gap and the permittivities, and pydefect 0.10.1 for the correction"}, "notes": ["Charges from +1 to −1 were calculated, in a supercell of 54 atoms whose images lie 12.5 Å apart. There, at one mean-value k-point, away from Γ, VASP relaxed four defect structures with PBEsol, and then, with r²SCAN+rVV10, the best at each charge that the defect held. A relaxation stops, often at its first step in the second functional, once it is predicted to gain under 4 meV more in the first or 8 meV in the second, and that gain is counted. One that runs out of steps may have up to 50 meV left. The size correction (after Kumagai and Oba) uses a static permittivity of 10.8.", "Only its likeliest places were calculated, so a lower one may have been missed. Only the nearest neighbours are listed, so longer bonds may be left out.", "The remaining notes are on the crystal's structure and ground state.", "The gap in r²SCAN+rVV10 is typically 20 to 30% too narrow, by our tests."], "caution": "Some of these results are doubtful; see the notes after them.", "structure": {"cell": {"a": 5.908}, "sites": [["Ca", "4a", 0, 0, 0], ["Se", "4b", 0.5, 0.5, 0.5]], "relaxed_in": "r²SCAN+rVV10", "starting_structure": "a measured one from the Crystallography Open Database"}, "values": {"host_band_gap_eV": 2.97, "stable_charges": [1, 0], "transition_levels": [{"charges": "+1/0", "above_valence_band_eV": 2.92, "below_conduction_band_eV": 0.05, "kind": "shallow donor"}]}, "ground_state": {"method": "r²SCAN+rVV10", "program": "our DFT code", "energy_above_hull_meV_per_atom": 0, "magnetic_order": "none"}, "notes_on_the_results": {"notes": ["VASP then ran HSE06 on two of the defect's structures and on the perfect cell, with the atoms held. Those are the states that were stable in r²SCAN or might become so, and the hybrid hasn't tested any other charge. The valence-band top is the perfect cell's highest level, moved by r²SCAN's step from its k-point to the true top, and the gap of 3.0 eV is HSE06's by our DFT code.", "As the Fermi level rises through the gap, the defect's charge goes from +1 to 0. (+1/0) is shallow: no deeper state of its electron was found, and a hydrogen-like model with a calculated band mass of 0.39 free-electron masses binds it by roughly 0.046 eV. No negative state was found to be stable in the gap.", "Counting from the valence-band top, the study from r²SCAN+rVV10's energies, in the same gap, has (+1/0) shallow, about 0.046 eV from the conduction-band bottom by a hydrogen-like model.", "At a charge of +1, it has 4 Se at 2.47 to 2.50 Å and 4 Ca at 2.79 Å.", "In HSE06 some of the charge is in a band at a charge of 0, so that state is left out.", "These further numbers aren't settled. A state at a charge of 0 isn't counted, since some of the charge is in a band. If it is counted, then by HSE06's own states, at +1 and 0, (+1/0) lies 0.19 eV inside the conduction band. The energy of so spread an electron depends on the cell. At its one k-point, the perfect crystal's lowest empty level lies 0.49 eV above the conduction-band bottom, and the electron gains up to 0.09 eV by exchange with itself.", "A shallow level's depth isn't the hybrid's own, since the model takes its mass and permittivity from the study in r²SCAN. HSE06 often makes so wide a gap too narrow, by a few tenths of an eV or, in the widest, by over 2 eV, so levels may lie further from one edge or both than is given, and one just inside the true gap may be missed."], "on_the_method": {"known_error": "This sort of defect wasn't checked systematically, but donors' levels deeper than 0.1 eV were 0.3 eV from measured ones on average, and anion vacancies' 0.5 eV."}}, "run_times": {"this_property": ["Our DFT code, r²SCAN single point, 2 runs (2 atoms): 4 s (6×6×6 k-mesh) and 4 s (9×9×9 k-mesh) on 4 vCPUs (AMD EPYC).", "Our DFT code, r²SCAN single point with band energies, 2 runs (2 atoms, 6×6×6 k-mesh): 4 s (bands at 46 k-points) and 4 s (bands at 6 k-points) on 4 vCPUs (AMD EPYC).", "Our DFT code, HSE06 single point (2 atoms, 6×6×6 k-mesh): 4 s on 16 vCPUs (AMD EPYC).", "Our DFT code, r²SCAN single point with band energies (2 atoms, 7×7×7 k-mesh, bands at 4 k-points): 4 s on 4 vCPUs (AMD EPYC).", "Our DFT code, r²SCAN DFPT Γ-point phonons, permittivity and Born charges with their ground state (2 atoms, 6×6×6 k-mesh, further k-points of its own for the field's response): 11 s on 4 vCPUs (AMD EPYC).", "pydefect, finite-size charge corrections, 5 runs: 2 to 3 s each on 4 vCPUs (AMD EPYC), summing to 12 s.", "Its runs, timed or not, include those on the perfect crystal, and the semilocal search for the defect's structures."]}}